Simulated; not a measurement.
{"formula": "ScCr2B6", "space_group": "P6/mmm", "property": "magnetic ground state among collinear orders", "method": {"name": "r²SCAN", "program": "dft", "known_error": "On metals of V to Ni other than oxides and halides in our tests, it told rightly whether a magnet has a net moment or is an antiferromagnet in 82 of 96, made strong magnets' net moments 14% too large on average, and gave moments to 13 of 22 that have no magnetic order. Its competing phases and elements may have used any of our builds. Put on one zero, their energies agreed within 0.13 meV per atom in nine of ten, but about one magnetic run in fifty ended in another state."}, "notes": ["The moments are spins alone, and a site's is that within a sphere whose radius is about 0.4 of its atom's shortest bond.", "The polarisation is averaged over about 0.1 eV.", "Moments that are too large can reverse the polarisation's sign, as they do in iron.", "r²SCAN puts the magnetic metals Cr, Fe and Co too low in energy beside many of their compounds, so one that has been made can seem unstable, most of all where that element is among its competing phases.", "In our tests r²SCAN made most magnetic metals' net moments too large, a few by over half. A weak moment can be several times too large, and even a large one may not be real."], "caution": "Some of these results are doubtful; see the notes after them.", "structure": {"cell": {"a": 5.203, "c": 3.234}, "sites": [["Sc", "1a", 0, 0, 0], ["Cr", "2c", "1/3", "2/3", 0], ["B", "6k", 0.3386, 0, 0.5]], "relaxed_in": "r²SCAN", "starting_structure": "a calculated one from the Alexandria database"}, "values": {"magnetic_order": "ferromagnetic", "kind_of_order_is_decided_in_this_method": true, "net_moment_μB_per_formula_unit": 3.36, "magnetisation_T": 0.52, "site_moments_μB": {"Sc": -0.13, "Cr": 1.86, "B": -0.03}, "spin_polarisation_at_fermi_level_percent": 42, "list_of_orders": [{"order": "parallel spins", "energy_meV_per_magnetic_atom": 0}, {"order": "spins opposed in none of the Cr–Cr pairs at 3.00 Å and half at 3.23 Å", "energy_meV_per_magnetic_atom": 59}, {"order": "spins opposed in 2/3 of the Cr–Cr pairs at 3.00 Å and none at 3.23 Å", "energy_meV_per_magnetic_atom": 64}, {"order": "spins opposed in none of the Cr–Cr pairs at 3.00 Å and all at 3.23 Å", "energy_meV_per_magnetic_atom": 75}, {"order": "spins opposed in all of the Cr–Cr pairs at 3.00 Å and none at 3.23 Å", "energy_meV_per_magnetic_atom": 152}]}, "ground_state": {"method": "r²SCAN", "program": "dft", "energy_above_hull_meV_per_atom": 52}, "notes_on_the_results": {"notes": ["By their coarse meshes of k-points, the list's energies can be several meV off.", "This is the lowest state found from 15 collinear starts. The list's distances and energies, per Cr, are from rougher runs with fewer k-points, on the structure relaxed from parallel spins. With the two compared states relaxed and with the full k-points, the best other state of short period (spins opposed in 2/3 of the pairs at 3.00 Å and none at 3.23 Å) lies 63 meV per Cr higher. An order that turns over less often, as with two layers up and two down, or unevenly, as with one spin in four, lies closer to parallel spins, at +55 meV per Cr with the full k-points, but isn't counted as the best other state. The list leaves out further states, from +81 up."]}}